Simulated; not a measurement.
{"formula": "CuGaCOCl4", "space_group": "P-1", "property": "electric field gradients and quadrupole couplings", "method": {"name": "r²SCAN+rVV10", "program": "dft", "known_error": "In our tests on 74 crystals, 83 quadrupole couplings of various elements lay typically 10% from the measured ones, and within 25% four times in five, though small ones can be far off."}, "notes": ["The gradients are for atoms at rest. Vzz is the tensor's principal value of largest size. A coupling is the size of eQVzz/h, for the isotope's tabulated quadrupole moment Q (Stone, IAEA, INDC(NDS)-0833, 2021). A site's number counts its element's sites in the structure's order.", "The remaining notes are on the crystal's structure and ground state.", "r²SCAN binds monovalent Cu in halides too weakly against divalent Cu and the metal, by 0.3 to 0.5 eV for each Cu atom in our tests against measurement. So it makes the real CuCl, CuBr and CuI unstable, and halides with less Cu too stable.", "r²SCAN+rVV10 puts Cu's and Ag's filled d levels too high, so such a compound's gap is typically 1 to 2 eV too narrow, and can close."], "caution": "The crystal's structure or ground state is in some doubt; see the notes after the results.", "values": {"sites": {"Cu": {"Vzz_1e21_V_per_m2": -4.92, "asymmetry": 0.18, "Vzz_axis": "along b (towards a neighbouring C)", "isotope": "63Cu", "quadrupole_coupling_size_MHz": 26.2, "highest_NQR_line_MHz": 13.2}, "Ga": {"Vzz_1e21_V_per_m2": -4.28, "asymmetry": 0.23, "isotope": "69Ga", "quadrupole_coupling_size_MHz": 17.7, "highest_NQR_line_MHz": 8.93}, "C": {"Vzz_1e21_V_per_m2": -7.56, "asymmetry": 0.0}, "O": {"Vzz_1e21_V_per_m2": -4.28, "asymmetry": 0.1, "isotope": "17O", "quadrupole_coupling_size_MHz": 2.65, "highest_NQR_line_MHz": 0.794}, "Cl1": {"Vzz_1e21_V_per_m2": 15.8, "asymmetry": 0.62, "isotope": "35Cl", "quadrupole_coupling_size_MHz": 31.2, "highest_NQR_line_MHz": 16.6}, "Cl2": {"Vzz_1e21_V_per_m2": 19.8, "asymmetry": 0.04, "isotope": "35Cl", "quadrupole_coupling_size_MHz": 39.0, "highest_NQR_line_MHz": 19.5}, "Cl3": {"Vzz_1e21_V_per_m2": 14.5, "asymmetry": 0.68, "isotope": "35Cl", "quadrupole_coupling_size_MHz": 28.7, "highest_NQR_line_MHz": 15.4}, "Cl4": {"Vzz_1e21_V_per_m2": 15.9, "asymmetry": 0.66, "isotope": "35Cl", "quadrupole_coupling_size_MHz": 31.5, "highest_NQR_line_MHz": 16.8}}}, "structure": {"cell": {"a": 6.909, "b": 6.66, "c": 8.466, "alpha": 69.74, "beta": 84.82, "gamma": 86.34}, "sites": [["Cu", "2i", 0.2426, 0.0258, 0.2264], ["Ga", "2i", 0.2497, 0.2183, 0.761], ["C", "2i", 0.2639, 0.2937, 0.2271], ["O", "2i", 0.2852, 0.4559, 0.237], ["Cl", "2i", 0.017, 0.1828, 0.6112], ["Cl", "2i", 0.2118, 0.5053, 0.8215], ["Cl", "2i", 0.2561, 0.9245, 0.9883], ["Cl", "2i", 0.4794, 0.7903, 0.3949]], "relaxed_in": "r²SCAN+rVV10", "starting_structure": "a calculated one from the Materials Cloud three-dimensional crystals database, as copied in the data set Massive Atomic Diversity"}, "ground_state": {"method": "r²SCAN+rVV10", "program": "dft", "energy_above_hull_meV_per_atom": 75, "magnetic_order": "none"}, "notes_on_the_results": {"notes": ["By Löwdin's projections, Cu's d orbitals hold 9.70 electrons, and dxy + dx²−y² − (dxz + dyz)/2 − dz² is +0.13, with z along the axis of Vzz. These counts move charge from anions to cations, so they compare only between sites with like neighbours, and to about 0.03 electron. A positive imbalance makes Vzz more positive, but uneven p orbitals, which aren't counted, often outweigh it.", "The remaining notes are on the crystal's structure and ground state.", "The crystal's relaxation moved far from the starting structure."]}, "run_times": {"this_property": ["r²SCAN+rVV10 single point with electric field gradients (16 atoms, 120 k-points): 16 s on 16 vCPUs (AMD EPYC).", "r²SCAN+rVV10 single point (16 atoms, 120 k-points): 26 s on 16 vCPUs (AMD EPYC).", "Together these used 11 vCPU-minutes."]}}